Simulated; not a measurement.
{"material": "amorphous SiO₂/largely crystalline HfO₂ with an oxide layer of 75% Li and 25% Na", "family": "dipole layers between amorphous silica and largely crystalline hafnia", "design": {"dopant": "Li", "codopant": "Na", "share": 25}, "added_cations_1e14_per_cm2": {"Li": 5.44, "Na": 1.81}, "method": "Learned potentials made this structure. NEP89 quenched the two films, and PET-MAD relaxed them, and then, with every mass set to 25 u, melted the middle of the stack at 5000 K, held it at 3200 K for 4.5 ps, cooled it to 1400 K in 9 ps and then to 100 K, and relaxed it. r²SCAN at 500 eV (PAW, Γ point, dipole correction) then relaxed it for up to 12 steps, towards 0.12 eV/Å. Atoms tagged 0 stayed where the potentials put them, and those tagged 2 moved as one body. The undoped stacks' and crystalline oxides' values were calculated beforehand in the DFT code, with the same PAW files. A threshold shift is the vacuum step of a blank, which is the same stack with a layer of HfO₂, less this stack's.", "check_against_measurements": "This method missed its check: for six elements, differences between mean shifts were 0.32 V off, where 0.25 was allowed and predicting no change gives 0.44. That supports a large change's direction, and not its size. The other quantities are unchecked. No measured shift was compared for Li. No measured shift was compared for Na.", "limits": "There is no silicon channel, gate metal or fixed charge, and the layer was put at the interface by hand. The potentials have no explicit long-range electrostatics. PET-MAD's energies favour large dipoles more than r²SCAN's do, so it probably exaggerates differences between layers. The slab's free faces can set its gap. The melt's height is fixed by an assumed volume for each oxide, which the added thickness mostly repeats.", "note": "This is one small glass. Its step scatters from glass to glass by 0.6 to 1.2 V, depending on the layer, so only the mean of many is a prediction. A state's shares are as the DFT code divides it among the atoms, and another division would give other shares.", "zero_of_the_shifts": "The blank only adds HfO₂ to HfO₂, which should shift nothing, yet its vacuum step lies 0.26 ± 0.05 V from that of the stack with no layer, for an unknown cause. So the zero of these shifts is unsure by about that much, and those from the blank were mostly more negative than the measured ones.", "threshold_shift_of_all_cells_V": {"mean": -1.028, "standard_error": 0.078, "cells": 127, "mean_from_the_stack_with_no_layer": -0.762}, "r2SCAN": {"vacuum_step_hafnia_less_silica_eV": -0.171, "slab_gap_eV": 4.314, "highest_filled_state_shares": {"Si": 0.0, "O": 0.95, "Hf": 0.05, "Li": 0.0, "Na": 0.0}, "lowest_empty_state_shares": {"Si": 0.3, "O": 0.65, "Hf": 0.01, "Li": 0.01, "Na": 0.03}, "threshold_shift_V": -1.357, "largest_force_left_eV_per_angstrom": 0.093, "dopants": {"Li": {"effective_coordination_number": 3.15, "oxygen_bond_angstrom": 1.952, "share_of_its_oxygens_on_Si": 0.44, "share_of_its_oxygens_on_Hf": 0.72}, "Na": {"effective_coordination_number": 3.91, "oxygen_bond_angstrom": 2.308, "share_of_its_oxygens_on_Si": 1.0, "share_of_its_oxygens_on_Hf": 0.43}}, "Si_O_Si_bridges": 42, "oxygens_on_one_Si": 12, "O_O_bonds": 0}, "structure_from_the_learned_potentials": {"cell_angstrom": [10.5, 10.5, 28.0], "elements": "Si O O O O O O O O O Si O Si O O Si Si Si O O O O Si O O O O O Si O O Si O O O Si Si O O O O O O O O Si O Si O O Si Si Si O Si Si Si Si O O Si O O Si O O O Si O O Si O O O Hf Hf Hf O O Hf Hf O O O O Hf O O O Hf O O Hf O O O Hf O O Hf Hf Hf O Hf O O O O Hf O Hf O O O Hf Hf O O O O Hf O Hf O Hf O O O O Hf O O O O O O O Hf O O O O Hf Hf Li Li O Li O O Li Na Na O Li Li", "tags": "101111111000101100001001001001001111110001001000101111111000110011000111211211111111222211121212121221211221222221112122212122121222112111211222111111111111", "positions_angstrom": [[7.619, 3.534, 13.471], [1.604, 3.578, 8.77], [8.86, 1.435, 10.115], [4.24, 5.236, 13.129], [6.939, 4.946, 16.444], [8.089, 9.529, 9.618], [5.968, 9.696, 12.87], [6.969, 5.066, 13.779], [5.337, 9.074, 10.568], [5.848, 6.997, 9.133], [1.526, 3.075, 7.237], [8.261, 9.441, 5.506], [9.349, 2.174, 11.484], [1.726, 1.472, 7.172], [8.879, 6.45, 15.489], [8.961, 8.462, 10.404], [8.939, 3.014, 6.152], [4.393, 4.19, 7.179], [9.164, 0.213, 7.629], [5.529, 4.785, 6.121], [4.021, 0.643, 16.828], [5.599, 0.946, 6.335], [9.341, 0.075, 6.012], [1.054, 0.957, 9.732], [7.541, 5.536, 7.69], [2.897, 3.779, 6.574], [3.696, 5.57, 15.592], [0.413, 10.182, 5.75], [8.28, 0.438, 8.95], [3.95, 7.936, 13.341], [4.138, 5.215, 8.412], [7.196, 8.347, 6.138], [0.231, 2.972, 11.089], [8.084, 8.562, 11.787], [0.042, 8.95, 10.288], [10.385, 0.92, 14.214], [1.244, 9.851, 9.562], [8.795, 3.927, 14.605], [1.435, 9.415, 7.99], [3.192, 10.084, 6.101], [8.231, 4.339, 5.449], [9.616, 1.135, 12.74], [5.116, 2.912, 7.875], [6.744, 0.899, 8.664], [8.567, 6.998, 9.769], [7.1, 5.345, 6.131], [7.702, 2.66, 7.176], [7.386, 6.855, 8.634], [2.701, 9.631, 10.329], [7.171, 6.848, 5.45], [1.509, 2.536, 10.112], [4.338, 6.475, 9.355], [4.744, 9.34, 13.909], [8.321, 3.323, 11.995], [4.076, 9.147, 9.547], [7.909, 5.223, 15.148], [6.429, 8.632, 11.752], [1.708, 10.411, 6.733], [7.702, 8.119, 7.668], [9.097, 1.572, 5.36], [3.293, 4.605, 14.349], [6.651, 2.335, 13.761], [4.488, 10.1, 8.33], [6.295, 1.896, 7.473], [3.535, 7.774, 8.854], [3.702, 0.049, 14.028], [5.653, 8.899, 6.156], [4.717, 10.113, 6.721], [10.487, 3.394, 6.663], [5.561, 9.174, 15.258], [4.516, 6.643, 12.424], [3.932, 6.34, 10.917], [4.695, 5.941, 22.639], [1.209, 7.718, 16.727], [4.977, 6.026, 17.104], [6.133, 9.444, 21.113], [0.052, 2.45, 17.227], [3.5, 5.913, 18.527], [1.17, 9.43, 18.843], [7.747, 0.91, 18.48], [2.488, 7.724, 18.483], [3.798, 3.049, 14.433], [6.447, 2.397, 19.045], [6.231, 6.0, 18.995], [2.253, 5.943, 22.588], [0.883, 2.443, 21.107], [9.945, 9.442, 22.639], [5.019, 0.694, 20.821], [0.961, 6.227, 18.925], [2.892, 1.522, 15.354], [9.158, 8.225, 17.458], [10.268, 7.693, 20.825], [5.243, 9.474, 17.257], [5.02, 7.692, 20.826], [3.879, 7.846, 16.924], [10.269, 4.194, 20.823], [0.127, 9.544, 16.872], [2.253, 2.443, 22.581], [6.047, 7.109, 12.161], [8.799, 4.191, 22.216], [6.136, 2.442, 21.118], [7.191, 4.193, 18.409], [9.945, 5.942, 22.639], [7.633, 7.543, 18.588], [3.783, 9.461, 18.798], [5.019, 4.191, 20.825], [2.294, 0.69, 20.626], [2.323, 3.0, 16.757], [0.884, 5.943, 21.113], [2.253, 9.446, 22.586], [3.547, 4.19, 22.214], [7.504, 2.445, 22.595], [7.547, 4.188, 20.632], [6.644, 0.581, 16.904], [2.996, 3.851, 18.494], [10.255, 6.239, 17.303], [7.546, 0.698, 20.632], [1.148, 2.382, 18.978], [7.546, 7.692, 20.631], [4.694, 9.442, 22.637], [3.547, 0.691, 22.211], [8.673, 2.839, 18.006], [6.133, 5.941, 21.115], [4.963, 4.046, 17.698], [3.548, 7.691, 22.215], [7.504, 9.446, 22.586], [6.662, 9.461, 18.924], [2.297, 4.194, 20.627], [9.561, 0.482, 17.794], [8.798, 7.692, 22.215], [9.947, 2.441, 22.636], [10.268, 0.692, 20.821], [8.688, 5.774, 18.477], [1.425, 1.366, 13.888], [4.694, 2.44, 22.64], [3.786, 2.179, 19.054], [10.223, 9.929, 14.884], [2.635, 0.634, 18.537], [7.504, 5.944, 22.588], [2.748, 2.543, 11.101], [6.424, 7.627, 17.02], [2.296, 7.692, 20.631], [0.884, 9.443, 21.111], [8.799, 0.692, 22.216], [0.176, 4.224, 14.819], [1.643, 3.262, 12.621], [0.095, 4.42, 16.723], [6.707, 1.032, 15.031], [1.757, 4.624, 13.932], [1.463, 0.618, 16.755], [7.828, 8.055, 15.668], [2.541, 0.462, 12.161], [4.806, 2.852, 12.341], [9.957, 1.936, 15.379], [2.757, 7.28, 15.475], [5.131, 2.113, 17.671]]}, "structure_after_r2SCAN": {"cell_angstrom": [10.5, 10.5, 28.0], "elements": "Si O O O O O O O O O Si O Si O O Si Si Si O O O O Si O O O O O Si O O Si O O O Si Si O O O O O O O O Si O Si O O Si Si Si O Si Si Si Si O O Si O O Si O O O Si O O Si O O O Hf Hf Hf O O Hf Hf O O O O Hf O O O Hf O O Hf O O O Hf O O Hf Hf Hf O Hf O O O O Hf O Hf O O O Hf Hf O O O O Hf O Hf O Hf O O O O Hf O O O O O O O Hf O O O O Hf Hf Li Li O Li O O Li Na Na O Li Li", "tags": "101111111000101100001001001001001111110001001000101111111000110011000111211211111111222211121212121221211221222221112122212122121222112111211222111111111111", "positions_angstrom": [[7.534, 3.446, 13.395], [1.604, 3.578, 8.77], [8.866, 1.469, 10.051], [4.125, 5.154, 13.06], [6.771, 4.827, 16.355], [8.095, 9.537, 9.629], [5.903, 9.624, 12.866], [6.852, 4.96, 13.681], [5.325, 9.048, 10.549], [5.848, 6.997, 9.133], [1.526, 3.075, 7.237], [8.261, 9.441, 5.506], [9.33, 2.162, 11.443], [1.726, 1.472, 7.172], [8.706, 6.36, 15.405], [8.944, 8.452, 10.417], [8.939, 3.014, 6.152], [4.393, 4.19, 7.179], [9.164, 0.213, 7.629], [5.529, 4.785, 6.121], [3.909, 0.538, 16.774], [5.599, 0.946, 6.335], [9.341, 0.075, 6.012], [1.043, 0.941, 9.714], [7.541, 5.536, 7.69], [2.897, 3.779, 6.574], [3.578, 5.466, 15.516], [0.413, 10.182, 5.75], [8.28, 0.438, 8.95], [3.885, 7.855, 13.305], [4.138, 5.215, 8.412], [7.196, 8.347, 6.138], [0.222, 2.954, 11.071], [8.034, 8.518, 11.776], [0.031, 8.936, 10.291], [10.328, 0.823, 14.123], [1.23, 9.836, 9.563], [8.652, 3.821, 14.578], [1.435, 9.415, 7.99], [3.192, 10.084, 6.101], [8.231, 4.339, 5.449], [9.566, 1.08, 12.653], [5.116, 2.912, 7.875], [6.744, 0.899, 8.664], [8.568, 6.994, 9.756], [7.1, 5.345, 6.131], [7.702, 2.66, 7.176], [7.386, 6.855, 8.634], [2.688, 9.602, 10.315], [7.171, 6.848, 5.45], [1.5, 2.519, 10.104], [4.333, 6.48, 9.339], [4.677, 9.241, 13.892], [8.294, 3.302, 11.94], [4.068, 9.136, 9.538], [7.753, 5.121, 15.078], [6.381, 8.571, 11.753], [1.708, 10.411, 6.733], [7.702, 8.119, 7.668], [9.097, 1.572, 5.36], [3.183, 4.497, 14.281], [6.58, 2.219, 13.617], [4.488, 10.1, 8.33], [6.295, 1.896, 7.473], [3.542, 7.775, 8.813], [3.644, -0.05, 14.013], [5.653, 8.899, 6.156], [4.717, 10.113, 6.721], [10.487, 3.394, 6.663], [5.504, 9.038, 15.224], [4.452, 6.57, 12.399], [3.889, 6.331, 10.878], [4.536, 5.812, 22.556], [1.065, 7.601, 16.634], [4.832, 5.91, 17.046], [5.974, 9.316, 21.03], [-0.089, 2.348, 17.152], [3.341, 5.797, 18.452], [1.011, 9.314, 18.753], [7.611, 0.797, 18.4], [2.333, 7.6, 18.399], [3.7, 2.944, 14.361], [6.306, 2.27, 18.962], [6.084, 5.876, 18.917], [2.094, 5.814, 22.505], [0.724, 2.315, 21.024], [9.786, 9.314, 22.556], [4.86, 0.565, 20.738], [0.799, 6.117, 18.843], [2.785, 1.422, 15.313], [9.007, 8.125, 17.378], [10.108, 7.565, 20.742], [5.109, 9.356, 17.209], [4.861, 7.564, 20.743], [3.732, 7.739, 16.845], [10.11, 4.065, 20.74], [-0.011, 9.434, 16.791], [2.094, 2.315, 22.498], [5.99, 7.042, 12.136], [8.64, 4.063, 22.133], [5.977, 2.314, 21.034], [7.043, 4.07, 18.329], [9.786, 5.814, 22.556], [7.494, 7.42, 18.511], [3.635, 9.335, 18.732], [4.86, 4.063, 20.742], [2.136, 0.562, 20.542], [2.196, 2.894, 16.687], [0.725, 5.815, 21.03], [2.094, 9.318, 22.503], [3.388, 4.062, 22.13], [7.345, 2.317, 22.512], [7.388, 4.06, 20.549], [6.524, 0.465, 16.826], [2.861, 3.727, 18.434], [10.106, 6.129, 17.214], [7.388, 0.57, 20.549], [1.002, 2.262, 18.892], [7.387, 7.564, 20.548], [4.535, 9.314, 22.554], [3.388, 0.563, 22.128], [8.519, 2.724, 17.898], [5.974, 5.813, 21.032], [4.817, 3.928, 17.632], [3.389, 7.563, 22.132], [7.344, 9.318, 22.503], [6.514, 9.341, 18.845], [2.138, 4.066, 20.544], [9.424, 0.392, 17.677], [8.639, 7.564, 22.132], [9.788, 2.313, 22.553], [10.108, 0.564, 20.738], [8.536, 5.654, 18.376], [1.373, 1.231, 13.785], [4.535, 2.312, 22.556], [3.642, 2.053, 18.992], [10.108, 9.848, 14.792], [2.494, 0.509, 18.473], [7.345, 5.815, 22.505], [2.746, 2.506, 11.078], [6.276, 7.494, 16.962], [2.137, 7.564, 20.548], [0.725, 9.314, 21.028], [8.64, 0.564, 22.133], [0.057, 4.076, 14.75], [1.58, 3.114, 12.619], [-0.045, 4.319, 16.638], [6.561, 0.939, 14.949], [1.646, 4.5, 13.868], [1.352, 0.493, 16.673], [7.639, 7.955, 15.61], [2.588, 0.418, 12.12], [4.752, 2.804, 12.31], [9.938, 1.885, 15.261], [2.607, 7.159, 15.421], [4.988, 2.0, 17.614]]}, "run_times": ["melt and quench of 2 cells with the learned potential PET-MAD, 64 runs (156 atoms): 2,222 to 4,991 s each on 4 vCPUs (AMD EPYC, Intel Xeon).", "r²SCAN relaxation, 127 runs (156 atoms): 95 to 758 s each on 16 vCPUs (AMD EPYC, Intel Xeon).", "HSE06 single point, 4 runs (156 atoms): 324 to 595 s each on 16 vCPUs (AMD EPYC, Intel Xeon)."]}